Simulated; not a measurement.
{"formula": "Cs2O", "space_group": "R-3m", "property": "point defect", "of": {"defect": "Ca on Cs's site"}, "method": {"name": "r²SCAN+rVV10 supercell at one k-point, searched from several starting structures in PBEsol, relaxed in VASP, given its energies by single points in our DFT code, corrected for its size, and set against HSE06's band edges", "program": "VASP 6.6.1 for the supercells' structures, with our DFT code for their energies, our DFT code for the band edges and the permittivity, and pydefect 0.10.1 for the correction", "known_error": "Twenty donors' levels were 0.15 eV from measured ones on average, but the seven deeper than 0.1 eV were 0.4 off and the worst 1.4; formation energies were 0.5 eV off for Schottky and Frenkel pairs, nearly all in halides, and a like calculation of neutral oxygen vacancies was 0.8 eV off. All those tests but the oxygen vacancies' had VASP's energies for the supercells, and not our DFT code's. The cells weren't relaxed again in our DFT code, which would usually change the energies only slightly. A capture's relaxation and emission peak are more sensitive to that."}, "notes": ["Charges from +1 to −1 were calculated, in a supercell of 48 atoms whose images lie 11.5 Å apart. There, at one mean-value k-point, away from Γ, VASP relaxed twelve defect structures with PBEsol, and then, with r²SCAN+rVV10, the best at each charge that the defect held. A relaxation stops, often at its first step in the second functional, once it is predicted to gain under 4 meV more in the first or 8 meV in the second, and that gain is counted. One that runs out of steps may have up to 50 meV left. The size correction (after Kumagai and Oba) uses a static permittivity of 5.5 to 13.6 by axis.", "The remaining notes are on the crystal's structure and ground state.", "The gap in r²SCAN+rVV10 is typically 20 to 30% too narrow, by our tests."], "caution": "Some of these results are doubtful; see the notes after them.", "structure": {"cell": {"a": 4.132, "c": 19.421}, "sites": [["Cs", "6c", 0, 0, 0.2553], ["O", "3a", 0, 0, 0]], "relaxed_in": "r²SCAN+rVV10", "starting_structure": "a measured one from the Crystallography Open Database"}, "values": {"host_band_gap_eV": 2.26, "stable_charges": [1, 0], "further_charges_may_be_stable": true, "transition_levels": [{"charges": "+1/0", "above_valence_band_eV": 1.7, "below_conduction_band_eV": 0.56}], "formation_energy_with_fermi_level_at_valence_band_top_eV": {"+1": -0.64, "0": 1.07, "-1": 3.99}, "formation_energy_with_fermi_level_in_mid_gap_eV": 0.49, "growth_for_these_energies": {"favours_the_defect": "most", "chemical_potentials_from_elements_at_0_K_eV": {"Ca": -3.15, "Cs": -0.09}, "in_equilibrium_with": ["solid CaO from the Materials Project", "solid Cs₁₁O₃ from the Materials Project"]}, "unpaired_electrons": {"+1": 0, "0": 1}, "capture_of_a_carrier": {"charge_before": 0, "captures": "hole", "zero_phonon_line_eV": 1.7, "relaxation_energy_eV": 0.49, "mean_phonon_energy_meV": 27, "huang_rhys_factor": null, "classical_barrier_to_nonradiative_capture_eV": null, "emission_peak_if_radiative_eV": 1.22, "emission_width_at_300_K_eV": 0.39}}, "ground_state": {"method": "r²SCAN+rVV10", "program": "our DFT code", "energy_above_hull_meV_per_atom": 0, "magnetic_order": "none"}, "notes_on_the_results": {"notes": ["Aligned by the mean electrostatic potential, HSE06's valence-band top lies 0.58 eV below r²SCAN+rVV10's, and its conduction-band bottom 0.12 eV above r²SCAN+rVV10's, whose gap is 1.57 eV with the supercell's settings. Unless it is said below, a deep level stays put while those edges move, so its depth changes by that edge's shift.", "The formation energies and levels are from single points in our DFT code with r²SCAN+rVV10, at the same k-point, on the structures that VASP relaxed: the perfect cell's and the defect's at charges of +1, 0 and −1. The elements' energies are our DFT code's too, as the chemical potentials are. The structures, the spins, the orbitals that decide which states count and the relaxation that follows a capture are VASP's. So are r²SCAN's own gap and band edges above, and the energy by which the perfect crystal traps a carrier, which therefore compares only roughly with the energies here.", "At a charge of +1, it has 3 O at 2.19 Å, where Cs had 3 O at 2.83 Å, and lies 0.6 Å off the site. At a charge of 0, with one unpaired electron and 51% of the atoms' spin on one Ca and three Cs, it has 3 O at 2.23 Å, where Cs had 3 O at 2.83 Å, and lies 0.8 Å off the site.", "At a charge of 0 the defect can capture a hole from the valence-band top, which frees 1.70 eV. The atoms then move, by 8.2 amu^½ Å in mass-weighted distance, and give 0.49 eV to phonons, so the emission peaks at 1.22 eV. Of that relaxation, 0.23 eV is the correction for the cell's size, mostly for the ions' polarisation beyond it. The motion and its forces are only those within the cell. By the forces that set off that motion, the phonons' mean energy is 27 meV. That makes the band 0.27 eV wide at half its height in the cold, and 0.39 eV at 300 K. The classical barrier to capture and the Huang–Rhys factor are too sensitive to the small forces that were left on the initial structure to be given. Any error in HSE06's gap passes into these energies. Stiff modes rule the phonons' mean energy, and far softer ones the atoms' motion, so a Huang–Rhys factor made from that energy couldn't be trusted. The hole is taken from its band's edge, though by this method it first traps itself in this crystal, by 0.23 eV, which would lower the zero-phonon line by as much. In our tests in GaN, this method's emission peaks were 0.15 to 0.9 eV too low.", "At a charge of −1 the extra electrons spread widely from each of the search's usual starting structures that settled in PBEsol, whose conduction band lies too low. So four distorted starting structures were relaxed again at a k-point where that band lies 0.84 eV higher. None gave a settled structure with those electrons localised in the gap. A DX centre isn't ruled out.", "O₂ is taken as no richer than at 1000 K and 1 bar, and all else is at 0 K. With the Fermi level less than 0.64 eV above the valence-band top its energy is below zero, so it would form until it had pushed the Fermi level back.", "At a charge of −1, where it isn't stable, the last carriers may be the band's own, which only so small a cell holds near the defect. Only the nearest neighbours are listed, so longer bonds may be left out."]}, "run_times": {"this_property": ["Our DFT code, r²SCAN single point, 2 runs (3 atoms): 4 s (108 k-points) and 6 s (500 k-points) on 4 vCPUs (AMD EPYC).", "Our DFT code, r²SCAN single point with band energies, 3 runs (3 atoms, 108 k-points): from 4 s (bands at 11 k-points) to 5 s (bands at 19 k-points) on 4 vCPUs (AMD EPYC), summing to 14 s.", "Our DFT code, HSE06 single point with band energies (3 atoms, 108 k-points, bands at 1 k-point): 6 s on 16 vCPUs (AMD EPYC).", "Our DFT code, r²SCAN single point with band energies (3 atoms, 196 k-points, bands at 4 k-points): 3 s on 4 vCPUs (AMD EPYC 9R45).", "Our DFT code, r²SCAN DFPT Γ-point phonons, permittivity and Born charges with their ground state (3 atoms, 196 k-points, further k-points of its own for the field's response): 29 s on 4 vCPUs (Intel Xeon Platinum 8488C).", "pydefect, finite-size charge corrections, 13 runs: 2 to 4 s each on 4 vCPUs, summing to 36 s.", "Our DFT code, r²SCAN+rVV10 single point, 4 runs (48 atoms, 1 k-point): from 23 s (charged cell) to 50 s on 4 vCPUs (Intel Xeon), summing to 2.3 min.", "Our DFT code, r²SCAN+rVV10 single point with band energies (3 atoms, 196 k-points, bands at 4 k-points): 7 s on 4 vCPUs (Intel Xeon).", "Its runs, timed or not, include those on the perfect crystal, and any on an element, but not those behind its hull of competing phases."]}}